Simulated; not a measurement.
{"formula": "Na2YPuO6", "space_group": "R3", "property": "band gap", "method": {"name": "HSE06, without phonons or spin–orbit coupling", "program": "dft", "known_error": "We have no test on such magnets, and in our tests on four magnetic dioxides of actinides HSE06 missed the measured gap by 0.3 eV on average."}, "notes": ["Whether the gap is direct is judged in the zone of the magnetic cell, which is twice as large as the crystal's primitive cell and folds its bands.", "Spin–orbit coupling, which is left out, splits a partly filled f shell, and may change this gap markedly.", "The remaining notes are on the crystal's structure and ground state.", "A partly filled 5f shell has several states in r²SCAN, and a calculation can end in one that is up to 0.1 eV per atom above the lowest, with another gap and another ranking of the magnetic orders.", "r²SCAN puts the filled 5f levels of plutonium too high and the empty ones too low, so the real gap may be much wider than r²SCAN's, as it was by 1.5 to 2 eV in our tests of three dioxides.", "r²SCAN can choose the wrong magnetic order, or give one to a crystal that really has none."], "caution": "The crystal's structure or ground state is in some doubt; see the notes after the results.", "structure": {"cell": {"a": 5.742, "c": 14.467}, "sites": [["Na", "3a", 0, 0, 0], ["Na", "3a", 0, 0, 0.4989], ["Y", "3a", 0, 0, 0.2314], ["Pu", "3a", 0, 0, 0.7287], ["O", "9b", 0.0165, 0.4138, 0.4718], ["O", "9b", 0.0842, 0.7221, 0.3137]], "relaxed_in": "r²SCAN", "starting_structure": "a calculated one from the Alexandria database"}, "values": {"band_gap_eV": 3.28, "gap_type": "indirect", "least_direct_gap_eV": 3.34, "band_gap_with_spin_orbit_eV": null}, "ground_state": {"method": "r²SCAN", "program": "dft", "energy_above_hull_meV_per_atom": 33, "band_gap_eV": 2.15, "band_gap_with_spin_orbit_eV": 1.71, "magnetic_order": "antiferromagnetic"}, "notes_on_the_results": {"notes": ["HSE06 with spin–orbit coupling isn't set up here for magnets. The change that the coupling makes in r²SCAN would leave a gap of 2.84 eV, but what it does to this partly filled shell there needn't hold in HSE06.", "The remaining notes are on the crystal's structure and ground state.", "The ground state's moments on plutonium are the spins alone, without the orbital moments that spin–orbit coupling brings. The real moments on plutonium, and their order, may be quite different, or they may vanish."]}, "run_times": {"this_property": ["HSE06 single point with band energies, 2 runs (20 atoms, 32 k-points, bands at 2 k-points, spin-polarised): 2.1 to 2.5 min each on 16 vCPUs (AMD EPYC).", "PBEsol+U single point, 2 runs (20 atoms, 16 k-points, spin-polarised): 22 to 27 s each on 4 vCPUs (Intel Xeon).", "PBEsol+U search for the lowest filling of the orbitals (20 atoms, 16 k-points, spin-polarised, light settings): 50 s on 4 vCPUs (Intel Xeon).", "Together these used 80 vCPU-minutes."]}}